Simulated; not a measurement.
{"series": "Ions by the loss of OMe from HfCl₄₋ₙ(OMe)ₙ, in the gas", "what_changes": "the number of Cl ligands that OMe replaces, n", "about": "These values are gathered from the members' own records, and the series may have further members that aren't given here. A pair of members is compared in the methods that have both. The methods disagree on it if two put it in opposite orders, each by more than any stated margin, and it's otherwise too close to tell if one is within that margin. Signs are counted likewise. A percentage is null where the mean size is within the margin. Agreement between methods doesn't show that they're right.", "quantities": [{"quantity": "the threshold at 0 K of dissociative attachment, with the electron on what is lost, in eV", "methods_and_checks": ["A threshold is the least energy that an electron has to bring for the parts at rest, with no barrier or resonance calculated, and a negative one means that the step gives out energy. Single points in PySCF, in a triple-zeta basis with diffuse functions (quadruple zeta for CCSD(T)), on ωB97X-D3(BJ) structures, with a shared spin–orbit shift and, unless the value is vertical, zero-point energy. A member may never have been made. Each ion has the lowest form that any start reached. Other isomers weren't searched for, and may lie lower. Thresholds of attachment aren't checked against measurements."], "members": [{"member": "e⁻ + HfCl3(OMe) → HfCl3 + OCH3⁻", "ωB97M-V": 3.88, "PBE0-D3(BJ)": 3.8, "r²SCAN-D4": 3.8, "B2GP-PLYP-D3(BJ)": 3.98, "CCSD(T)": 3.91}, {"member": "e⁻ + HfCl2(OMe)2 → HfCl2(OMe) + OCH3⁻", "ωB97M-V": 3.77, "PBE0-D3(BJ)": 3.68, "r²SCAN-D4": 3.66, "B2GP-PLYP-D3(BJ)": 3.85, "CCSD(T)": 3.8}, {"member": "e⁻ + HfCl(OMe)3 → HfCl(OMe)2 + OCH3⁻", "ωB97M-V": 3.68, "PBE0-D3(BJ)": 3.58, "r²SCAN-D4": 3.55, "B2GP-PLYP-D3(BJ)": 3.74}, {"member": "e⁻ + Hf(OMe)4 → Hf(OMe)3 + OCH3⁻", "ωB97M-V": 3.62, "PBE0-D3(BJ)": 3.5, "r²SCAN-D4": 3.46, "B2GP-PLYP-D3(BJ)": 3.66, "CCSD(T)": 3.62}], "agreement": {"margin": 0.05, "all methods": {"on_each_member's_sign": {"agree": 4, "disagree": 0}, "on_each_pair's_order": {"agree": 6, "disagree": 0}}, "PBE0-D3(BJ) against ωB97M-V": {"on_each_member's_sign": {"agree": 4, "disagree": 0}, "on_each_pair's_order": {"agree": 6, "disagree": 0}, "mean_difference": -0.0975, "mean_absolute_difference_as_percent_of_the_mean_size": 2.6, "mean_absolute_difference_in_changes_between_members_as_percent_of_their_mean_size": 14.9}, "r²SCAN-D4 against ωB97M-V": {"on_each_member's_sign": {"agree": 4, "disagree": 0}, "on_each_pair's_order": {"agree": 6, "disagree": 0}, "mean_difference": -0.12, "mean_absolute_difference_as_percent_of_the_mean_size": 3.2, "mean_absolute_difference_in_changes_between_members_as_percent_of_their_mean_size": 29.9}, "B2GP-PLYP-D3(BJ) against ωB97M-V": {"on_each_member's_sign": {"agree": 4, "disagree": 0}, "on_each_pair's_order": {"agree": 6, "disagree": 0}, "mean_difference": 0.07, "mean_absolute_difference_as_percent_of_the_mean_size": 1.9, "mean_absolute_difference_in_changes_between_members_as_percent_of_their_mean_size": 23.0}, "CCSD(T) against ωB97M-V": {"on_each_member's_sign": {"agree": 3, "disagree": 0}, "on_each_pair's_order": {"agree": 3, "disagree": 0}, "mean_difference": 0.02, "mean_absolute_difference_as_percent_of_the_mean_size": 0.5, "mean_absolute_difference_in_changes_between_members_as_percent_of_their_mean_size": 11.5}}}, {"quantity": "the threshold at 0 K of dissociative ionisation, in eV", "methods_and_checks": ["A threshold is the least energy that an electron has to bring for the parts at rest, with no barrier or resonance calculated, and a negative one means that the step gives out energy. Single points in PySCF, in a triple-zeta basis with diffuse functions (quadruple zeta for CCSD(T)), on ωB97X-D3(BJ) structures, with a shared spin–orbit shift and, unless the value is vertical, zero-point energy. A member may never have been made. Each ion has the lowest form that any start reached. Other isomers weren't searched for, and may lie lower. The check that follows covers only the members that are marked as within it. On 16 measured thresholds of dissociative ionisation (of halomethanes, three hydrides and three carbonyls), ωB97M-V is off by a mean of 0.25 eV (2.1%), which passes the limit of 3% that was set beforehand, as do its trends."], "members": [{"member": "e⁻ + HfCl3(OMe) → HfCl3⁺ + OCH3 + 2 e⁻", "ωB97M-V": 13.12, "PBE0-D3(BJ)": 12.93, "r²SCAN-D4": 12.96, "B2GP-PLYP-D3(BJ)": 13.23, "CCSD(T)": 13.25}, {"member": "e⁻ + HfCl2(OMe)2 → HfCl2(OMe)⁺ + OCH3 + 2 e⁻", "ωB97M-V": 12.35, "PBE0-D3(BJ)": 12.17, "r²SCAN-D4": 12.18, "B2GP-PLYP-D3(BJ)": 12.43, "CCSD(T)": 12.48}, {"member": "e⁻ + HfCl(OMe)3 → HfCl(OMe)2⁺ + OCH3 + 2 e⁻", "ωB97M-V": 11.64, "PBE0-D3(BJ)": 11.47, "r²SCAN-D4": 11.47, "B2GP-PLYP-D3(BJ)": 11.7}, {"member": "e⁻ + Hf(OMe)4 → Hf(OMe)3⁺ + OCH3 + 2 e⁻", "ωB97M-V": 11.02, "PBE0-D3(BJ)": 10.84, "r²SCAN-D4": 10.84, "B2GP-PLYP-D3(BJ)": 11.06, "CCSD(T)": 11.12}], "agreement": {"margin": 0.05, "all methods": {"on_each_member's_sign": {"agree": 4, "disagree": 0}, "on_each_pair's_order": {"agree": 6, "disagree": 0}}, "PBE0-D3(BJ) against ωB97M-V": {"on_each_member's_sign": {"agree": 4, "disagree": 0}, "on_each_pair's_order": {"agree": 6, "disagree": 0}, "mean_difference": -0.18, "mean_absolute_difference_as_percent_of_the_mean_size": 1.5, "mean_absolute_difference_in_changes_between_members_as_percent_of_their_mean_size": 0.9}, "r²SCAN-D4 against ωB97M-V": {"on_each_member's_sign": {"agree": 4, "disagree": 0}, "on_each_pair's_order": {"agree": 6, "disagree": 0}, "mean_difference": -0.17, "mean_absolute_difference_as_percent_of_the_mean_size": 1.4, "mean_absolute_difference_in_changes_between_members_as_percent_of_their_mean_size": 0.9}, "B2GP-PLYP-D3(BJ) against ωB97M-V": {"on_each_member's_sign": {"agree": 4, "disagree": 0}, "on_each_pair's_order": {"agree": 6, "disagree": 0}, "mean_difference": 0.0725, "mean_absolute_difference_as_percent_of_the_mean_size": 0.6, "mean_absolute_difference_in_changes_between_members_as_percent_of_their_mean_size": 3.3}, "CCSD(T) against ωB97M-V": {"on_each_member's_sign": {"agree": 3, "disagree": 0}, "on_each_pair's_order": {"agree": 3, "disagree": 0}, "mean_difference": 0.12, "mean_absolute_difference_as_percent_of_the_mean_size": 1.0, "mean_absolute_difference_in_changes_between_members_as_percent_of_their_mean_size": 1.4}}}, {"quantity": "the threshold at 0 K of dissociative attachment, with the electron on what remains, in eV", "methods_and_checks": ["A threshold is the least energy that an electron has to bring for the parts at rest, with no barrier or resonance calculated, and a negative one means that the step gives out energy. Single points in PySCF, in a triple-zeta basis with diffuse functions (quadruple zeta for CCSD(T)), on ωB97X-D3(BJ) structures, with a shared spin–orbit shift and, unless the value is vertical, zero-point energy. A member may never have been made. Each ion has the lowest form that any start reached. Other isomers weren't searched for, and may lie lower. Thresholds of attachment aren't checked against measurements."], "members": [{"member": "e⁻ + HfCl3(OMe) → HfCl3⁻ + OCH3", "ωB97M-V": 4.0, "PBE0-D3(BJ)": 3.98, "r²SCAN-D4": 4.08, "B2GP-PLYP-D3(BJ)": 4.15, "CCSD(T)": 4.0}, {"member": "e⁻ + HfCl2(OMe)2 → HfCl2(OMe)⁻ + OCH3", "ωB97M-V": 4.28, "PBE0-D3(BJ)": 4.22, "r²SCAN-D4": 4.3, "B2GP-PLYP-D3(BJ)": 4.4, "CCSD(T)": 4.27}, {"member": "e⁻ + HfCl(OMe)3 → HfCl(OMe)2⁻ + OCH3", "ωB97M-V": 4.53, "PBE0-D3(BJ)": 4.42, "r²SCAN-D4": 4.48, "B2GP-PLYP-D3(BJ)": 4.6}, {"member": "e⁻ + Hf(OMe)4 → Hf(OMe)3⁻ + OCH3", "ωB97M-V": 4.75, "PBE0-D3(BJ)": 4.59, "r²SCAN-D4": 4.63, "B2GP-PLYP-D3(BJ)": 4.79, "CCSD(T)": 4.68}], "agreement": {"margin": 0.05, "all methods": {"on_each_member's_sign": {"agree": 4, "disagree": 0}, "on_each_pair's_order": {"agree": 6, "disagree": 0}}, "PBE0-D3(BJ) against ωB97M-V": {"on_each_member's_sign": {"agree": 4, "disagree": 0}, "on_each_pair's_order": {"agree": 6, "disagree": 0}, "mean_difference": -0.0875, "mean_absolute_difference_as_percent_of_the_mean_size": 2.0, "mean_absolute_difference_in_changes_between_members_as_percent_of_their_mean_size": 18.8}, "r²SCAN-D4 against ωB97M-V": {"on_each_member's_sign": {"agree": 4, "disagree": 0}, "on_each_pair's_order": {"agree": 6, "disagree": 0}, "mean_difference": -0.0175, "mean_absolute_difference_as_percent_of_the_mean_size": 1.5, "mean_absolute_difference_in_changes_between_members_as_percent_of_their_mean_size": 26.8}, "B2GP-PLYP-D3(BJ) against ωB97M-V": {"on_each_member's_sign": {"agree": 4, "disagree": 0}, "on_each_pair's_order": {"agree": 6, "disagree": 0}, "mean_difference": 0.095, "mean_absolute_difference_as_percent_of_the_mean_size": 2.2, "mean_absolute_difference_in_changes_between_members_as_percent_of_their_mean_size": 15.2}, "CCSD(T) against ωB97M-V": {"on_each_member's_sign": {"agree": 3, "disagree": 0}, "on_each_pair's_order": {"agree": 3, "disagree": 0}, "mean_difference": -0.0267, "mean_absolute_difference_as_percent_of_the_mean_size": 0.6, "mean_absolute_difference_in_changes_between_members_as_percent_of_their_mean_size": 9.3}}}]}